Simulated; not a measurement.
{"formula": "FeCo2", "space_group": "P4/mmm", "property": "magnetic moments under pressure", "method": {"name": "r²SCAN, from cells of slightly less and more volume with the shape and atoms relaxed, at 0 K", "program": "dft", "known_error": "In our tests of r²SCAN on three strongly magnetic metals, the net moment's fall with pressure was within 12% of the measured one in two of them, but three times too small in YFe₂, and in 29 crystals whose d ln m/d ln V was 1 or more, another meta-GGA found no magnetic order in half, and typically differed by a factor of two in the rest."}, "notes": ["The remaining notes are on the crystal's structure and ground state.", "r²SCAN puts the magnetic metals Cr, Fe and Co too low in energy beside many of their compounds, so one that has been made can seem unstable, most of all where that element is among its competing phases.", "r²SCAN can give a metal moments that are too large, or that the real one lacks, and can choose the wrong order."], "values": {"log_moment_slope_with_log_volume": 0.38, "hydrostatic_bulk_modulus_GPa": 200}, "structure": {"cell": {"a": 2.822, "c": 8.485}, "sites": [["Fe", "2g", 0, 0, 0.332], ["Co", "1a", 0, 0, 0], ["Co", "1d", 0.5, 0.5, 0.5], ["Co", "2h", 0.5, 0.5, 0.1662]], "relaxed_in": "r²SCAN", "starting_structure": "a calculated one from the Alexandria database"}, "ground_state": {"method": "r²SCAN", "program": "dft", "energy_above_hull_meV_per_atom": 11, "magnetic_order": "ferromagnetic"}, "notes_on_the_results": {"notes": ["With 2% less and more volume (steps of 0.02 in ln V), and the shape and atoms relaxed, in the same magnetic order, the pressure changes by +4.18 and −3.83 GPa, which is a bulk modulus of 200 GPa. Each 1% of volume changes a by 0.33% and c by 0.34%.", "The integral of the spin density's size, which is 2.48 μB per atom, changes by −0.79% when squeezed and by +0.75% when stretched, so d ln m/d ln V is 0.38. The net moment changes by −0.040 and +0.036 μB per formula unit."]}, "run_times": {"this_property": ["r²SCAN relaxation in a fixed cell, 7 runs (6 atoms, 1,296 k-points, spin-polarised): from 7 s (1 step) to 15 s (3 steps) on 16 vCPUs (AMD EPYC), summing to 70 s."]}}